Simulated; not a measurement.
{"material": "amorphous SiO₂/largely crystalline HfO₂ with an oxide layer of 75% Dy and 25% Sn", "family": "dipole layers between amorphous silica and largely crystalline hafnia", "design": {"dopant": "Dy", "codopant": "Sn", "share": 25}, "added_cations_1e14_per_cm2": {"Dy": 5.44, "Sn": 1.81}, "method": "Learned potentials made this structure. NEP89 quenched the two films, and PET-MAD relaxed them, and then, with every mass set to 25 u, melted the middle of the stack at 5000 K, held it at 3200 K for 4.5 ps, cooled it to 1400 K in 9 ps and then to 100 K, and relaxed it. r²SCAN in our DFT code at 500 eV (PAW, Γ point, dipole correction) then relaxed it for up to 12 steps, towards 0.12 eV/Å. Atoms tagged 0 stayed where the potentials put them, and those tagged 2 moved as one body. The undoped stacks' and crystalline oxides' values were calculated beforehand in our DFT code, with the same PAW files. A threshold shift is the vacuum step of a blank, which is the same stack with a layer of HfO₂, less this stack's. The learned potential is poor for open 4f shells, so it melted Y in place of Dy, and only the DFT relaxation tells the two apart. There Dy is trivalent, with its 4f electrons held in the core, so their levels are left out of the gap.", "check_against_measurements": "This method missed its check: for six elements, differences between mean shifts were 0.32 V off, where 0.25 was allowed and predicting no change gives 0.44. That supports a large change's direction, and not its size. The other quantities are unchecked. Measured with Dy alone, in other stacks: about −0.25 V from a 1 nm cap, of which an unknown share reached the interface (Van Elshocht et al., Journal of Vacuum Science and Technology B 27, 209, 2009). No measured shift was compared for Sn.", "limits": "There is no silicon channel, gate metal or fixed charge, and the layer was put at the interface by hand. The potentials have no explicit long-range electrostatics. PET-MAD's energies favour large dipoles more than r²SCAN's do, so it probably exaggerates differences between layers. The slab's free faces can set its gap. The melt's height is fixed by an assumed volume for each oxide, which the added thickness mostly repeats.", "note": "This is one small glass. Its step scatters from glass to glass by 0.6 to 1.2 V, depending on the layer, so only the mean of many is a prediction. A state's shares are as our DFT code divides it among the atoms, and another division would give other shares.", "caution": "Some of these results are doubtful; see the notes after them.", "zero_of_the_shifts": "The blank only adds HfO₂ to HfO₂, which should shift nothing, yet its vacuum step lies 0.26 ± 0.05 V from that of the stack with no layer, for an unknown cause. So the zero of these shifts is unsure by about that much, and those from the blank were mostly more negative than the measured ones. This layer's mean shift is negative from the blank and positive from the stack with no layer, so the calculation doesn't show which way it moves a threshold.", "threshold_shift_of_all_cells_V": {"mean": -0.245, "standard_error": 0.073, "cells": 123, "mean_from_the_stack_with_no_layer": 0.01}, "r2SCAN": {"vacuum_step_hafnia_less_silica_eV": -0.677, "slab_gap_eV": 2.876, "highest_filled_state_shares": {"O": 0.95, "Si": 0.0, "Hf": 0.04, "Sn": 0.0, "Dy": 0.01}, "lowest_empty_state_shares": {"O": 0.55, "Si": 0.05, "Hf": 0.01, "Sn": 0.37, "Dy": 0.02}, "threshold_shift_V": -0.882, "largest_force_left_eV_per_angstrom": 0.897, "dopants": {"Dy": {"effective_coordination_number": 5.13, "oxygen_bond_angstrom": 2.239, "share_of_its_oxygens_on_Si": 0.36, "share_of_its_oxygens_on_Hf": 0.64}, "Sn": {"effective_coordination_number": 4.91, "oxygen_bond_angstrom": 2.031, "share_of_its_oxygens_on_Si": 0.7, "share_of_its_oxygens_on_Hf": 0.1}}, "Si_O_Si_bridges": 41, "oxygens_on_one_Si": 14, "O_O_bonds": 0}, "structure_from_the_learned_potentials": {"cell_angstrom": [10.5, 10.5, 29.0], "elements": "O O Si O O O O Si Si O O Si O O O Si O O Si Si Si O O Si O O O Si O O Si Si O O O O O Si Si O O O Si Si O O Si O O Si O O O O O O O O O Si O Si Si O O O O Si Si O O Si O Hf O Hf O Hf Hf O O Hf Hf O O O O Hf O O O O O O O Hf O Hf O Hf O Hf O O Hf O O Hf O O O Hf O Hf O O O O O Hf O O O Hf O O O O Hf Hf O Hf Hf Hf O O O Hf O O O O O Hf O O Sn O O O O O Dy Sn O Dy Dy O Dy O O O Dy O Dy", "tags": "011101000101001110010010000011001100010010101110111010100001101011110111112211121121222211222112111112122111222222221111121112121221121222211222111111111111111111111", "positions_angstrom": [[2.293, 9.936, 7.143], [8.001, 0.649, 9.808], [3.572, 6.819, 11.18], [3.023, 5.358, 10.782], [10.026, 10.475, 7.348], [8.124, 7.694, 17.259], [7.614, 9.796, 6.039], [3.198, 8.731, 6.549], [0.568, 2.601, 8.616], [5.597, 0.047, 10.661], [9.346, 1.275, 5.251], [3.458, 10.406, 13.615], [1.461, 1.271, 8.624], [9.196, 4.045, 5.383], [4.805, 2.956, 12.246], [6.257, 6.178, 9.805], [1.587, 6.631, 13.528], [6.15, 9.936, 8.195], [1.002, 10.329, 8.042], [6.225, 3.626, 11.798], [3.392, 6.002, 7.425], [3.493, 7.612, 7.701], [6.706, 4.151, 13.265], [0.441, 7.893, 5.748], [5.853, 1.203, 6.233], [0.282, 7.858, 7.39], [1.754, 5.787, 7.491], [6.083, 5.442, 6.69], [7.554, 6.958, 10.4], [3.242, 2.624, 16.641], [0.398, 6.431, 8.2], [9.341, 2.633, 6.172], [6.042, 4.782, 10.635], [3.418, 2.754, 10.231], [2.081, 8.043, 5.476], [0.166, 2.857, 7.074], [4.703, 9.292, 6.067], [2.933, 4.17, 9.642], [6.062, 10.117, 6.578], [10.09, 9.16, 5.167], [3.164, 7.7, 15.455], [6.029, 2.026, 8.694], [2.782, 7.656, 13.925], [9.2, 10.286, 5.943], [0.845, 9.442, 9.416], [1.408, 3.881, 9.17], [0.96, 8.189, 10.406], [9.614, 5.577, 7.605], [1.902, 3.126, 12.336], [3.286, 2.432, 11.84], [9.742, 2.582, 9.579], [6.267, 6.156, 8.133], [3.927, 7.182, 12.748], [4.55, 5.86, 6.224], [4.941, 9.821, 13.559], [10.116, 6.56, 5.236], [7.469, 5.895, 5.917], [5.995, 3.833, 6.694], [8.076, 2.392, 7.152], [6.398, 0.547, 9.388], [2.524, 7.956, 10.726], [9.087, 5.544, 6.028], [8.704, 1.869, 10.605], [3.85, 4.76, 8.394], [9.764, 5.726, 12.526], [0.441, 4.321, 14.38], [5.006, 7.131, 10.41], [0.233, 5.823, 13.852], [6.465, 2.39, 7.176], [7.468, 2.749, 11.211], [0.406, 6.779, 9.75], [7.294, 3.533, 14.65], [6.499, 4.699, 20.081], [8.382, 0.742, 19.721], [4.72, 0.554, 21.823], [8.212, 1.815, 23.402], [5.108, 2.134, 18.381], [1.222, 6.051, 19.592], [3.024, 3.44, 18.542], [6.458, 2.966, 23.831], [3.038, 1.973, 20.024], [6.612, 8.811, 18.154], [9.958, 4.401, 22.3], [7.93, 2.231, 18.521], [4.719, 5.803, 21.818], [9.965, 0.525, 23.777], [1.209, 0.559, 21.819], [4.714, 7.063, 23.4], [1.017, 10.017, 17.902], [8.535, 4.811, 18.103], [9.968, 8.216, 23.829], [8.215, 8.531, 22.016], [4.717, 8.53, 22.011], [6.414, 10.166, 19.878], [9.911, 2.182, 16.741], [4.713, 1.815, 23.402], [8.497, 10.054, 18.102], [4.77, 6.218, 19.596], [6.398, 2.522, 15.685], [4.738, 1.211, 16.481], [2.962, 7.138, 19.513], [1.21, 1.816, 23.401], [2.903, 9.893, 20.196], [1.209, 3.283, 22.01], [1.211, 7.066, 23.396], [4.979, 7.729, 17.971], [9.12, 9.749, 15.075], [8.247, 5.905, 19.758], [6.469, 0.525, 23.774], [4.712, 3.277, 22.008], [2.962, 5.774, 23.762], [9.965, 9.653, 22.303], [8.208, 5.809, 21.819], [2.961, 4.396, 22.297], [8.21, 3.282, 22.012], [1.204, 5.806, 21.816], [9.66, 1.486, 11.915], [1.243, 4.576, 18.234], [9.839, 7.207, 19.771], [10.02, 8.615, 18.343], [6.73, 7.288, 19.669], [2.962, 8.213, 23.828], [10.036, 1.878, 19.956], [4.467, 0.631, 19.673], [9.977, 4.638, 20.215], [6.463, 5.774, 23.776], [0.961, 7.327, 17.874], [6.462, 8.215, 23.833], [1.282, 0.678, 19.709], [6.468, 9.649, 22.305], [8.22, 0.558, 21.821], [10.002, 3.288, 18.438], [8.089, 6.762, 15.428], [6.461, 4.4, 22.302], [6.257, 10.312, 16.737], [9.96, 2.967, 23.829], [2.962, 0.524, 23.77], [8.214, 7.063, 23.404], [2.961, 2.965, 23.828], [4.584, 4.873, 18.134], [10.045, 9.834, 20.122], [1.214, 8.533, 22.006], [9.959, 5.775, 23.772], [2.965, 9.649, 22.303], [3.17, 0.898, 12.358], [3.32, 0.56, 15.104], [8.68, 7.306, 12.016], [0.028, 8.35, 11.715], [1.355, 2.149, 18.328], [8.127, 9.222, 12.182], [0.638, 1.148, 14.24], [7.392, 7.154, 13.633], [2.902, 8.353, 17.55], [0.102, 2.748, 13.276], [3.819, 10.465, 17.822], [8.253, 0.864, 16.12], [10.018, 10.029, 13.212], [2.976, 4.722, 20.202], [5.969, 8.945, 11.989], [7.438, 4.862, 15.627], [9.946, 6.668, 15.002], [2.309, 9.199, 13.475], [6.543, 3.818, 17.87], [8.592, 2.618, 14.301], [1.42, 1.288, 16.308]]}, "structure_after_r2SCAN": {"cell_angstrom": [10.5, 10.5, 29.0], "elements": "O O Si O O O O Si Si O O Si O O O Si O O Si Si Si O O Si O O O Si O O Si Si O O O O O Si Si O O O Si Si O O Si O O Si O O O O O O O O O Si O Si Si O O O O Si Si O O Si O Hf O Hf O Hf Hf O O Hf Hf O O O O Hf O O O O O O O Hf O Hf O Hf O Hf O O Hf O O Hf O O O Hf O Hf O O O O O Hf O O O Hf O O O O Hf Hf O Hf Hf Hf O O O Hf O O O O O Hf O O Sn O O O O O Dy Sn O Dy Dy O Dy O O O Dy O Dy", "tags": "011101000101001110010010000011001100010010101110111010100001101011110111112211121121222211222112111112122111222222221111121112121221121222211222111111111111111111111", "positions_angstrom": [[2.293, 9.936, 7.143], [8.045, 0.634, 9.7], [3.723, 6.842, 11.08], [3.135, 5.368, 10.772], [10.026, 10.475, 7.348], [8.522, 8.22, 17.202], [7.614, 9.796, 6.039], [3.198, 8.731, 6.549], [0.568, 2.601, 8.616], [5.676, 0.06, 10.664], [9.346, 1.275, 5.251], [3.638, 10.472, 13.453], [1.461, 1.271, 8.624], [9.196, 4.045, 5.383], [4.877, 2.962, 12.194], [6.364, 6.129, 9.771], [1.936, 6.618, 13.398], [6.15, 9.936, 8.195], [1.002, 10.329, 8.042], [6.25, 3.648, 11.628], [3.392, 6.002, 7.425], [3.493, 7.612, 7.701], [6.79, 4.462, 12.928], [0.441, 7.893, 5.748], [5.853, 1.203, 6.233], [0.282, 7.858, 7.39], [1.754, 5.787, 7.491], [6.083, 5.442, 6.69], [7.702, 6.723, 10.472], [3.628, 3.139, 16.13], [0.398, 6.431, 8.2], [9.341, 2.633, 6.172], [5.998, 4.677, 10.393], [3.579, 2.752, 10.09], [2.081, 8.043, 5.476], [0.166, 2.857, 7.074], [4.703, 9.292, 6.067], [2.971, 4.172, 9.638], [6.062, 10.117, 6.578], [10.09, 9.16, 5.167], [3.535, 7.818, 15.27], [6.029, 2.026, 8.694], [3.05, 7.729, 13.792], [9.2, 10.286, 5.943], [0.866, 9.43, 9.417], [1.439, 3.854, 9.2], [1.078, 8.156, 10.371], [9.614, 5.577, 7.605], [1.979, 3.098, 12.05], [3.402, 2.404, 11.676], [9.714, 2.648, 9.518], [6.267, 6.156, 8.133], [4.175, 7.297, 12.596], [4.55, 5.86, 6.224], [5.117, 9.888, 13.396], [10.116, 6.56, 5.236], [7.469, 5.895, 5.917], [5.995, 3.833, 6.694], [8.076, 2.392, 7.152], [6.428, 0.549, 9.365], [2.66, 7.941, 10.573], [9.087, 5.544, 6.028], [8.716, 1.851, 10.516], [3.85, 4.76, 8.394], [10.078, 5.614, 12.561], [0.97, 4.234, 14.266], [5.162, 7.14, 10.326], [0.644, 5.756, 13.833], [6.465, 2.39, 7.176], [7.473, 2.699, 11.14], [0.442, 6.764, 9.747], [7.515, 3.908, 14.267], [6.892, 5.425, 19.517], [8.788, 1.455, 19.25], [5.104, 1.268, 21.299], [8.596, 2.53, 22.878], [5.545, 2.676, 17.837], [1.579, 6.748, 19.088], [3.34, 4.155, 17.975], [6.842, 3.681, 23.306], [3.411, 2.673, 19.424], [6.942, 9.474, 17.782], [10.342, 5.115, 21.775], [8.308, 3.067, 18.301], [5.104, 6.518, 21.293], [10.349, 1.239, 23.252], [1.593, 1.273, 21.294], [5.098, 7.777, 22.875], [1.417, 10.745, 17.394], [8.863, 5.646, 17.448], [10.352, 8.93, 23.304], [8.6, 9.246, 21.491], [5.101, 9.244, 21.486], [6.813, 10.863, 19.426], [10.09, 2.709, 16.387], [5.097, 2.53, 22.878], [8.842, 10.744, 17.634], [5.141, 6.867, 19.099], [6.695, 2.806, 15.171], [5.081, 1.689, 16.023], [3.342, 7.82, 19.025], [1.594, 2.53, 22.876], [3.268, 10.607, 19.7], [1.593, 3.997, 21.485], [1.596, 7.781, 22.871], [5.404, 8.277, 17.478], [9.367, 9.792, 14.903], [8.598, 6.734, 19.203], [6.853, 1.24, 23.249], [5.096, 3.992, 21.483], [3.346, 6.488, 23.237], [10.349, 10.367, 21.778], [8.592, 6.523, 21.294], [3.345, 5.111, 21.772], [8.594, 3.996, 21.487], [1.588, 6.521, 21.291], [9.719, 1.473, 11.764], [1.595, 5.294, 17.692], [10.255, 7.935, 19.354], [10.408, 9.331, 17.885], [6.998, 8.026, 19.378], [3.346, 8.928, 23.303], [10.454, 2.576, 19.482], [4.862, 1.319, 19.205], [10.28, 5.357, 19.644], [6.847, 6.488, 23.251], [1.319, 8.03, 17.414], [6.846, 8.93, 23.308], [1.672, 1.398, 19.185], [6.852, 10.363, 21.78], [8.604, 1.272, 21.296], [10.334, 3.968, 17.96], [8.686, 6.918, 15.573], [6.845, 5.115, 21.777], [6.661, 10.802, 16.218], [10.344, 3.682, 23.304], [3.346, 1.238, 23.245], [8.598, 7.778, 22.879], [3.345, 3.679, 23.303], [4.935, 5.489, 17.628], [10.45, 10.551, 19.613], [1.599, 9.247, 21.481], [10.343, 6.489, 23.247], [3.35, 10.363, 21.778], [3.266, 0.873, 12.151], [3.506, 0.801, 14.847], [8.915, 7.197, 12.028], [0.252, 8.243, 11.75], [1.664, 2.892, 17.796], [8.316, 9.129, 11.965], [0.567, 1.299, 14.049], [7.927, 7.23, 13.766], [3.3, 8.975, 17.111], [0.198, 2.895, 12.977], [4.364, 10.944, 17.442], [8.643, 1.221, 15.592], [10.203, 10.037, 13.023], [3.331, 5.396, 19.669], [6.153, 8.897, 11.878], [7.686, 5.128, 15.314], [10.478, 6.6, 15.05], [2.494, 9.256, 13.369], [6.853, 4.394, 17.474], [8.838, 3.058, 13.85], [1.693, 2.001, 15.818]]}, "notes_on_the_results": {"known_limit": "Where our DFT code holds a lanthanide's 4f shell in the core, it uses pslibrary's PAW files with an added f projector. That projector was set by agreement with VASP, so a repeat in VASP isn't wholly independent. "}, "run_times": ["melt and quench of 2 cells with the learned potential PET-MAD, 64 runs (165 atoms): 2,145 to 5,283 s each on 4 vCPUs (AMD EPYC, Intel Xeon).", "r²SCAN relaxation in our DFT code, 126 runs (165 atoms): 118 to 1,327 s each on 16 vCPUs (AMD EPYC, Intel Xeon).", "HSE06 single point in our DFT code, 4 runs (165 atoms): 868 to 1,175 s each on 16 vCPUs (AMD EPYC, Intel Xeon)."]}